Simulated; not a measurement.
{"formula": "C4H8N2O", "space_group": "P2_1/c", "property": "relaxed structure and formation energy", "method": {"name": "r²SCAN+rVV10", "program": "dft", "known_error": "On molecular and organic crystals with hydrogen in our tests, none with a Hubbard U, it put 14 formation energies 0.1 eV per atom below their measured enthalpies, and made volumes 5% too small, on average."}, "notes": ["The hull is built from a list of measured and predicted phases of these elements, in the same method. Most of those were relaxed by a learned potential and then loosely by DFT, which in a few left the potential's cell as it was.", "The formation energy leaves out zero-point energy, which matters with so much hydrogen, and in our tests those of compounds rich in N–H bonds lay 0.06 to 0.19 eV per atom below their measured enthalpies.", "The cohesive energy is relative to free atoms, and not to free molecules.", "An organic compound can lie far above the hull and still keep, since its bonds change only over high barriers.", "The groups are judged by their atoms' distances, and leave out bonds to metals.", "A label such as C1 counts that element's sites, in the structure's order.", "The formation energy is relative to graphite, H₂ molecules, O₂ molecules and N₂ molecules.", "In a crystal of molecules, the gap in r²SCAN+rVV10 was typically 35 to 45% narrower than by G₀W₀ in our tests."], "caution": "Some of these results are doubtful; see the notes after them.", "values": {"formation_energy_eV_per_atom": -0.295, "energy_above_hull_meV_per_atom": 118, "cohesive_energy_eV_per_atom": 4.43, "band_gap_eV": 5.22, "gap_is_direct": true, "least_direct_gap_eV": 5.22, "density_g_per_cm3": 1.44, "volume_Å3_per_atom": 7.69, "magnetic_order": "none", "covalent_groups_of_non_metals_per_formula_unit": {"C4H8N2O": 1}, "dimensions_of_bonding": 0, "is_polar": false, "nearest_neighbours_Å": {"H–N": 1.02, "C–H": 1.09, "C–O": 1.24, "C–N": 1.36}, "neighbours": {"C1": "3 H (2 at 1.09 and 1 at 1.10 Å) and 1 N at 1.44 Å", "C2": "1 O at 1.24 Å and 2 N at 1.36 Å", "C3 and C4": "2 H at 1.09 to 1.10 Å (109° apart), 1 N at 1.45 to 1.46 Å and 1 C at 1.54 Å (N–C–C 103°)", "H1, H2, H3, H4, H5, H7 and H8": "1 C at 1.09 to 1.10 Å", "H6": "1 N at 1.02 Å, facing 1 O at 1.82 Å (N–H···O 174°)", "O": "1 C at 1.24 Å", "N1": "3 C (1 at 1.36, 1 at 1.44 and 1 at 1.45 Å)", "N2": "1 H at 1.02 Å and 2 C at 1.36 and 1.46 Å (C–N–C 111°)"}, "lowest_mixture_of_other_formulas": [{"formula": "NH3·H2O", "space_group": "Pbca", "share_of_atoms": 0.467, "formation_energy_eV_per_atom": -0.675}, {"formula": "NH3", "space_group": "P2_13", "share_of_atoms": 0.267, "formation_energy_eV_per_atom": -0.365, "structure_is_from": "the Materials Project"}, {"formula": "C", "share_of_atoms": 0.267}], "energy_above_that_mixture_meV_per_atom": 118}, "measured": ["Measured at 298 K: a = 7.575 Å, b = 9.398 Å, c = 7.948 Å and β = 117.14° (Caudle et al., Acta Crystallographica E, 2005; COD 2206832). The relaxed volume is 8.4% smaller. In the measured cell, the relaxed fractional coordinates put every atom but H within 0.18 Å of its measured place, and every H within 0.44 Å. A measured place of H is often rough, above all where it was found with X-rays, which hardly see H and put it too near the atom that it is bonded to.", "Measured: volume 8.39 Å³/atom (298 K, diffraction)."], "structure": {"cell": {"a": 7.075, "b": 9.288, "c": 7.775, "beta": 115.52}, "sites": [["C", "4e", 0.1989, 0.0197, 0.2523], ["C", "4e", 0.2381, 0.6121, 0.0432], ["C", "4e", 0.287, 0.1361, 0.5717], ["C", "4e", 0.2957, 0.0751, 0.7593], ["H", "4e", 0.065, 0.088, 0.1673], ["H", "4e", 0.1721, 0.2227, 0.5146], ["H", "4e", 0.1745, 0.5883, 0.6916], ["H", "4e", 0.1578, 0.1078, 0.7789], ["H", "4e", 0.339, 0.0652, 0.2463], ["H", "4e", 0.2616, 0.6515, 0.3119], ["H", "4e", 0.4397, 0.1767, 0.5889], ["H", "4e", 0.4362, 0.1107, 0.882], ["O", "4e", 0.204, 0.7352, 0.9743], ["N", "4e", 0.2247, 0.0119, 0.4461], ["N", "4e", 0.2974, 0.58, 0.2306]], "relaxed_in": "r²SCAN+rVV10", "before_relaxation": {"source": "a measured one from the Crystallography Open Database", "space_group": "P2_1/c", "cell": {"a": 7.575, "b": 9.398, "c": 7.948, "beta": 117.14}, "sites": [["C", "4e", 0.1997, 0.0188, 0.2517], ["C", "4e", 0.2478, 0.6137, 0.0358], ["C", "4e", 0.275, 0.1301, 0.5645], ["C", "4e", 0.2961, 0.0676, 0.7486], ["H", "4e", 0.0829, 0.0753, 0.183], ["H", "4e", 0.165, 0.1965, 0.5114], ["H", "4e", 0.1795, 0.5746, 0.6972], ["H", "4e", 0.1873, 0.0968, 0.7734], ["H", "4e", 0.3107, 0.0629, 0.245], ["H", "4e", 0.3129, 0.6459, 0.3007], ["H", "4e", 0.3956, 0.1785, 0.5827], ["H", "4e", 0.4206, 0.0957, 0.8541], ["O", "4e", 0.2224, 0.7338, 0.9673], ["N", "4e", 0.2386, 0.0082, 0.4458], ["N", "4e", 0.2908, 0.5826, 0.2151]]}}, "notes_on_the_results": {"notes": ["DFT reaches this structure both by itself and after a learned potential has taken the relaxation's first steps. No distortion of lower symmetry was looked for, except any that an order of spins or orbitals brings, so the crystal may be unstable against one.", "Its volume ends 8% smaller and its cell's a ends 7% shorter than in the measured structure from which it began. The calculation leaves out thermal and zero-point expansion.", "The strongest bonds, judged by their lengths, form separate C₄H₈ON₂ groups, and the shortest contact between those is H–O at 1.82 Å. Between atoms other than H it is O–N at 2.84 Å.", "Another structure of this formula, a measured one (COD 2218069) in space group Pnma, made of separate C₄H₈ON₂ molecules whose atoms are bonded differently, lies 32 meV per atom below the crystal. That structure has a formation energy of −0.326 eV per atom and 7.6 Å³ per atom, and is listed with 60 atoms in its primitive cell. On its own mesh of k-points, that structure's gap is 5.1 eV in r²SCAN+rVV10.", "The relaxed crystal is itself among the listed phases, and the Materials Project or the COD lists a sample in its space group.", "No moments survive from a start with parallel spins.", "The band gap is direct, at Γ."]}, "run_times": {"relaxation_and_ground_state": ["The learned potential PET-MAD, first guess at the structure, which DFT may not use (60 atoms): 37 s on 4 vCPUs (AMD EPYC).", "r²SCAN+rVV10 single point, 2 runs (60 atoms, 3×3×3 k-mesh, spin-polarised): 22 to 67 s each on 16 vCPUs (AMD EPYC).", "r²SCAN+rVV10 relaxation, 5 runs (60 atoms): from 11 s (16 k-points, 2 steps) to 6.8 min (3×3×3 k-mesh, 24 steps) on 16 vCPUs, summing to 10 min.", "r²SCAN+rVV10 single point with band energies, 3 runs (60 atoms, 24 k-points): from 11 s (bands at 5 k-points) to 27 s (bands at 66 k-points) on 16 vCPUs, summing to 52 s.", "Together these used 3.4 vCPU-hours."]}}